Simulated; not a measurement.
{"formula": "C18H6Br2Cl6N", "space_group": "P-1", "property": "orbital make-up of the electronic states", "method": {"name": "r²SCAN+rVV10, with Löwdin's projections of the states", "program": "our DFT code", "known_error": "In our tests on 61 crystals, our DFT code and VASP agreed within 0.05 eV on a centre and 1 point on a share nine times in ten, but another choice of orbitals often changes a share by 10 to 60% of itself, and typically moves a centre by 0.1 eV, or by 0.3 for an early metal's d and 0.7 for a metal's p."}, "notes": ["Our DFT code projects the states on free atoms' orbitals, made orthogonal by Löwdin's method, and our own script averages over energy, so counts and shares are approximate.", "A shell's centre is the mean energy of the middle 80% of its filled states, over all its element's atoms, and its marks are the means around their 10% and 90% points. Its count includes its share of the bonds, so a formally empty shell has one too.", "Energies are from the valence-band top, and states are counted down to −12 eV. A shell may have gaps between its marks, so its centre is a mean and needn't be a level. Weight in a distant band can pull a mark far out, and the centre too.", "The shares of the highest filled and the lowest empty state are means over any states that are degenerate with them. Those within 0.3 eV can differ, since a flatter band nearby can outweigh that state.", "The rest of the states lies in shells that aren't named, such as most elements' outer s, or in no orbital, as between the atoms.", "These states are calculated without spin–orbit coupling, which would split Br 4p.", "The remaining notes are on the crystal's structure and ground state.", "r²SCAN+rVV10 can choose the wrong magnetic order, or give one to a crystal that really has none."], "caution": "Some of these results are doubtful; see the notes after them.", "structure": {"cell": {"a": 7.366, "b": 10.665, "c": 12.604, "alpha": 81.5, "beta": 87.44, "gamma": 86.31}, "sites": [["C", "2i", 0.0228, 0.3981, 0.3463], ["C", "2i", 0.0257, 0.4736, 0.6803], ["C", "2i", 0.1396, 0.2911, 0.9765], ["C", "2i", 0.162, 0.0807, 0.7363], ["C", "2i", 0.1605, 0.9931, 0.6658], ["C", "2i", 0.1772, 0.431, 0.7432], ["C", "2i", 0.1744, 0.2578, 0.0843], ["C", "2i", 0.2188, 0.6565, 0.7402], ["C", "2i", 0.2248, 0.2969, 0.7805], ["C", "2i", 0.2322, 0.2024, 0.7084], ["C", "2i", 0.235, 0.0238, 0.5629], ["C", "2i", 0.2624, 0.2602, 0.8943], ["C", "2i", 0.2751, 0.5303, 0.7706], ["C", "2i", 0.308, 0.2257, 0.6027], ["C", "2i", 0.3101, 0.1397, 0.5306], ["C", "2i", 0.3367, 0.1905, 0.1123], ["C", "2i", 0.4249, 0.1922, 0.9283], ["C", "2i", 0.4641, 0.1572, 0.0355], ["H", "2i", 0.0751, 0.2801, 0.1454], ["H", "2i", 0.0965, 0.9038, 0.6882], ["H", "2i", 0.1429, 0.3684, 0.3924], ["H", "2i", 0.2969, 0.7309, 0.7626], ["H", "2i", 0.3725, 0.1627, 0.4516], ["H", "2i", 0.4082, 0.8936, 0.9421], ["N", "2i", 0.071, 0.6922, 0.6839], ["Br", "2i", 0.1313, 0.6386, 0.3665], ["Br", "2i", 0.4976, 0.5019, 0.8424], ["Cl", "2i", 0.0562, 0.036, 0.8608], ["Cl", "2i", 0.074, 0.6388, 0.0543], ["Cl", "2i", 0.232, 0.9162, 0.4735], ["Cl", "2i", 0.378, 0.1443, 0.2465], ["Cl", "2i", 0.4167, 0.3639, 0.5585], ["Cl", "2i", 0.4091, 0.8439, 0.1651]], "relaxed_in": "r²SCAN+rVV10", "starting_structure": "a measured one from the Crystallography Open Database"}, "values": {"filled_shells": {"C 2p": {"electrons_per_atom": 2.6, "centre_eV": -5.66, "lower_mark_eV": -10.0, "upper_mark_eV": -1.4}, "H 1s": {"electrons_per_atom": 0.7, "centre_eV": -6.52, "lower_mark_eV": -10.0, "upper_mark_eV": -4.3}, "N 2p": {"electrons_per_atom": 3.5, "centre_eV": -4.08, "lower_mark_eV": -9.4, "upper_mark_eV": -1.4}, "Br 4p": {"electrons_per_atom": 5.0, "centre_eV": -2.88, "lower_mark_eV": -6.1, "upper_mark_eV": -1.2}, "Cl 3p": {"electrons_per_atom": 5.0, "centre_eV": -3.77, "lower_mark_eV": -7.0, "upper_mark_eV": -1.9}}, "shares_within_0.3_eV_of_the_valence_band_top_percent": {"C 2p": 80, "Cl 3p": 12, "N 2p": 4, "Br 4p": 2, "the rest": 3}, "shares_within_0.3_eV_of_the_conduction_band_bottom_percent": {"C 2p": 82, "N 2p": 6, "Cl 3p": 5, "Br 4p": 1, "the rest": 5}, "shares_of_the_highest_filled_state_percent": {"C 2p": 79, "Cl 3p": 12, "N 2p": 4, "Br 4p": 2, "the rest": 3}, "shares_of_the_lowest_empty_state_percent": {"C 2p": 82, "N 2p": 6, "Cl 3p": 5, "Br 4p": 1, "the rest": 5}}, "ground_state": {"method": "r²SCAN+rVV10", "program": "our DFT code", "energy_above_hull_meV_per_atom": 283, "magnetic_order": "antiferromagnetic", "kind_of_order_is_decided_in_this_method": false}, "notes_on_the_results": {"notes": ["What a shell has below the lowest energy that is counted, as in the 2s bands of N, O and F, is left out, so its count can be short. That limit may run through a band here, so the marks and centres of H 1s may depend on it.", "The remaining notes are on the crystal's structure and ground state.", "The magnetic order is undecided, since the lowest states are too close to rank with confidence. The spins lie 7.4 Å or more apart and hardly couple, so they would be paramagnetic at all but the lowest temperatures.", "The gap depends on the order: in r²SCAN+rVV10 and on the same k-points, another state, with a net moment of 1.0 μB per formula unit, has a gap that is 0.09 eV narrower.", "Where a spin is spread over several atoms, as here, the gap in r²SCAN+rVV10 was typically about half of HSE06's in our tests."]}, "run_times": {"this_property": ["Our DFT code, r²SCAN+rVV10 single point with density of states (66 atoms, 36 k-points, 240-point k-mesh for the density of states, spin-polarised): 14 min on 16 vCPUs (AMD EPYC)."]}}